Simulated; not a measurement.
{"formula": "Mg2Ni3Al", "space_group": "P6_3/mmc", "property": "electric field gradients and quadrupole couplings", "method": {"name": "r²SCAN", "program": "our DFT code", "known_error": "In our tests on 74 crystals, 83 quadrupole couplings of various elements lay typically 10% from the measured ones, and within 25% four times in five, though small ones can be far off."}, "notes": ["The gradients are for atoms at rest. Vzz is the tensor's principal value of largest size. A coupling is the size of eQVzz/h, for the isotope's tabulated quadrupole moment Q (Stone, IAEA, INDC(NDS)-0833, 2021).", "The gradient at Ni is less sure than the known error says. In our repeats of gradients over 0.3 × 10²¹ V/m² that passed our other checks, our DFT code's and VASP's sizes differed by over a quarter at 17 of 48 sites of Ni and 12 of 44 of Ir, against 4% of all others."], "caution": "Some of these results are doubtful; see the notes after them.", "structure": {"cell": {"a": 4.978, "c": 7.538}, "sites": [["Mg", "4f", "1/3", "2/3", 0.0662], ["Ni", "6h", 0.8274, 0.6548, 0.25], ["Al", "2a", 0, 0, 0]], "relaxed_in": "r²SCAN", "starting_structure": "a calculated one from the Open Quantum Materials Database"}, "values": {"sites": {"Mg": {"Vzz_1e21_V_per_m2": -0.35, "asymmetry": 0.0, "isotope": "25Mg", "quadrupole_coupling_size_MHz": 1.67, "highest_NQR_line_MHz": 0.502}, "Ni": {"Vzz_1e21_V_per_m2": -4.41, "asymmetry": 0.65, "isotope": "61Ni", "quadrupole_coupling_size_MHz": 17.3, "highest_NQR_line_MHz": 9.23}, "Al": {"Vzz_1e21_V_per_m2": -3.23, "asymmetry": 0.0, "Vzz_axis": "along c", "isotope": "27Al", "quadrupole_coupling_size_MHz": 11.4, "highest_NQR_line_MHz": 3.43}}}, "ground_state": {"method": "r²SCAN", "program": "our DFT code", "energy_above_hull_meV_per_atom": 0, "magnetic_order": "none"}, "notes_on_the_results": {"notes": ["By Löwdin's projections, Al's p orbital along the axis of Vzz holds 0.97 electrons, and the two across it 0.97 each on average. These counts move charge from anions to cations, so they compare only between sites with like neighbours, and to about 0.03 electron. In our tests an imbalance of under 0.2 electron followed the gradient poorly.", "At Mg and Ni, a coarser mesh of k-points may change the gradient by up to a quarter, or by 0.04 × 10²¹ V/m² where it is small."]}, "run_times": {"this_property": ["Our DFT code, r²SCAN single point with electric field gradients (12 atoms, 1,521 k-points): 9 s on 16 vCPUs (AMD EPYC).", "Our DFT code, r²SCAN single point with electric field gradients (12 atoms, 700 k-points): 16 s on 4 vCPUs (AMD EPYC).", "Our DFT code, r²SCAN single point (12 atoms, 700 k-points): 20 s on 4 vCPUs (AMD EPYC).", "Together these used 4.8 vCPU-minutes."]}}